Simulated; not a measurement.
{"material": "amorphous Ti₅₂Ga₄₈ oxide", "family": "optical oxide films and glasses", "design": {"base": "Ti", "second": "Ga", "second_percent": 48, "third": null, "third_percent": 0, "fourth": null, "fourth_percent": 0}, "nominal_atomic_percent": {"Ga": 17.39, "O": 63.77, "Ti": 18.84}, "method": "The learned potential PET-MAD-S 1.6 cooled 6 melts of about 101 atoms (starting temperature 3000 to 3500 K) at 65 to 76 K/ps, with its pressure corrected to DFT's, to 45% of their starting temperature, and then to 300 K in a few ps. r²SCAN+rVV10 then relaxed each glass's atoms and volume at 0 K. Springs kept the hot anions from pairing. So fast a quench leaves more disorder than a real glass has, and the composition may really crystallise or unmix. VASP then calculated the cells in r²SCAN+rVV10 at one k-point, without spin. A cell counts as relaxed if no force is over 0.15 eV/Å. A learned potential proposes how the ions follow a strain or a field, and directions in which it slides are pinned. That can leave one cell's modulus a fifth too high. The moduli are Voigt's averages, an upper bound. Neighbours are counted within 1.32 times the cation's usual distance to its three nearest anions, and their means are over the cations. The mean bond length averages each kind of bond's median. The formation energy is from the elements' crystals and molecules, whose runs had their own cutoff and k-meshes, with no correction. The electrons' responses are plain r²SCAN's. The spectrum is of independent electrons on a finer mesh, with the empty bands raised by HSE06's shift. Tauc's line is fitted where α is 30,000 to 200,000 per cm, and no gap is given where it ends well below the cells' lowest transitions. The index is at 633 nm, from ε∞ in a finite field, with that spectrum's dispersion.", "check_against_measurements": {"summary": "Against measurements on dense films and bulk glasses of oxides and oxynitrides, this method's mean error, and its root-mean-square error in a change, were: density 1% low and 5% (45 cases); Young's modulus 18% low and 21% (29 cases); index 1% high and 3% (34 cases); dielectric constant κ 3% low and 37% (76 cases); Tauc gap 13% low and 23% (31 cases, and 1 with no value). Over amorphous materials of all sorts, they were 1% high and 2% for 50 bond lengths, and 1% high and 13% for 53 coordination numbers. No formation energy or thermal conductivity was compared.", "properties": {"density": {"bar": "met", "least_change_taken_as_resolved": "12%"}, "Young's modulus": {"bar": "missed, with an error in a change of 21% (23% among films), against a bar of 11% and 64% for predicting no change", "least_change_taken_as_resolved": "26%"}, "refractive index": {"bar": "missed, with an error in a change of 4.1% among films, against a bar of 3.5% and 19% for predicting no change", "least_change_taken_as_resolved": "7%"}, "dielectric constant κ": {"bar": "missed, with an error in a change of 37% (45% among films), against a bar of 15% and 90% for predicting no change", "least_change_taken_as_resolved": "57%"}, "Tauc gap": {"bar": "missed, with an error in a change of 23%, against a bar of 9% and 39% for predicting no change", "least_change_taken_as_resolved": "26%"}, "mean bond length": {"bar": "missed, with an error in a change of 2.7% among films, against a bar of 2% and 22% for predicting no change", "least_change_taken_as_resolved": "4%"}, "mean coordination number": {"bar": "missed, with an error in a change of 13% (15% among films), against a bar of 10% and 69% for predicting no change", "least_change_taken_as_resolved": "17%"}}}, "density_g_per_cm3": {"mean": 4.463, "standard_error": 0.045, "cells": 6}, "youngs_modulus_gpa": {"mean": 115.002, "standard_error": 4.692, "cells": 6}, "refractive_index": {"mean": 2.153, "standard_error": 0.017, "cells": 4}, "static_dielectric_constant": {"mean": 19.097, "standard_error": 1.537, "cells": 4}, "tauc_gap_ev": {"mean": 4.238, "standard_error": 0.029, "cells": 4}, "mean_coordination": {"mean": 5.118, "standard_error": 0.036, "cells": 6}, "mean_bond_length_angstrom": {"mean": 1.919, "standard_error": 0.003, "cells": 6}, "formation_energy_ev_per_atom": {"mean": -2.717, "standard_error": 0.009, "cells": 6}, "reuss_lower_bound_on_youngs_modulus_gpa": 107.022, "neighbours": {"Ga": {"O": {"number": 4.67, "median_distance_angstrom": 1.897}}, "O": {"Ga": {"number": 1.279, "median_distance_angstrom": 1.897}, "Ti": {"number": 1.63, "median_distance_angstrom": 1.936}}, "Ti": {"O": {"number": 5.535, "median_distance_angstrom": 1.936}}}, "spectrum": {"note": "Near and below the gap it includes the defect states that so fast a quench leaves.", "photon_energy_ev": [3.2, 3.7, 4.2, 4.7, 5.2, 5.7, 6.2, 6.7, 7.2], "epsilon_2": [0.0, 0.0, 0.048, 0.677, 2.588, 4.296, 4.959, 4.872, 4.735]}, "notes_on_the_results": {"remarks": ["HSE06's highest filled and lowest empty levels at Γ, which may be a defect's, lie 4.31, 4.02, 3.96, 4.17 eV apart in the cells. It puts the six levels on each side of the gap 1.24 eV further apart, on average, than r²SCAN does.", "Tauc's line is fitted to the cells' mean r²SCAN spectrum of independent electrons, raised by that much, where α is 30,000 to 200,000 cm⁻¹. α first reaches 10,000 cm⁻¹ at 4.35 eV and 100,000 cm⁻¹ at 4.85 eV.", "The cells' own indices are 2.155, 2.107, 2.162, 2.187, and those cells' mean density is 4.487 g/cm³."]}, "run_times": ["melt and quench on the learned potential PET-MAD-S 1.6 (with VASP's single points, to correct its pressure), 6 runs (97 to 102 atoms): 1,851 to 4,081 s each on 16 vCPUs (AMD EPYC, Intel Xeon).", "r²SCAN+rVV10 relaxation in VASP, 6 runs (97 to 102 atoms): 683 to 1,106 s each on 16 vCPUs (AMD EPYC, Intel Xeon).", "r²SCAN response to a field in VASP, 4 runs (97 to 102 atoms): 1,277 to 2,495 s each on 16 vCPUs (AMD EPYC, Intel Xeon).", "r²SCAN+rVV10 force constants in VASP, 4 runs (97 to 102 atoms): 1,308 to 2,724 s each on 16 vCPUs (AMD EPYC, Intel Xeon).", "r²SCAN+rVV10 elastic constants in VASP, 6 runs (97 to 102 atoms): 2,278 to 3,522 s each on 16 vCPUs (AMD EPYC, Intel Xeon).", "HSE06 levels in VASP, 4 runs (97 to 102 atoms): 245 to 723 s each on 16 vCPUs (AMD EPYC, Intel Xeon).", "r²SCAN optical spectrum in VASP, 4 runs (97 to 102 atoms): 1,899 to 2,306 s each on 16 vCPUs (AMD EPYC)."]}